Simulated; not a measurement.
{"formula": "MoO3", "space_group": "Pna2_1", "property": "Bader charges", "method": {"name": "r²SCAN, with Bader's analysis of the density", "program": "our DFT code", "known_error": "In our tests on over 100 crystals, our DFT code's and VASP's mean charges of an element differed by 0.01 e in the median, and by about 0.3 e at most, in perchlorates, where our DFT code's match a calculation with all the electrons."}, "notes": ["Sites are numbered by element in the order of the structure's list, and are given only where an element's atoms differ by 0.05 e or more.", "A Bader charge is not an oxidation state: in a salt it's usually smaller, and in an alloy it also counts how the atoms share the space.", "Our own script averages the atoms' charges, and gives any maximum of the density on a bond between two like atoms of a non-metal or metalloid to those atoms.", "The remaining notes are on the crystal's structure and ground state.", "The gap in r²SCAN is typically 20 to 30% too narrow, by our tests."], "structure": {"cell": {"a": 5.587, "b": 5.423, "c": 7.163}, "sites": [["Mo", "4a", 0.0834, 0.006, 0], ["O", "4a", 0.0083, 0.9309, 0.2479], ["O", "4a", 0.1987, 0.2867, 0.4594], ["O", "4a", 0.2488, 0.271, 0.0362]], "relaxed_in": "r²SCAN", "starting_structure": "a calculated one from the Materials Project"}, "values": {"mean_charges_e": {"Mo": 2.87, "O": -0.96}, "charges_of_unlike_sites_e": {"O1": -1.03, "O2": -0.92, "O3": -0.92}, "mean_basin_volumes_Å3": {"Mo": 9.1, "O": 14.8}}, "ground_state": {"method": "r²SCAN", "program": "our DFT code", "energy_above_hull_meV_per_atom": 0, "magnetic_order": "none"}, "notes_on_the_results": {"notes": ["The remaining notes are on the crystal's structure and ground state.", "The crystal's relaxation began in space group Pc with 16 atoms in the primitive cell, and ended within 0.03 Å of the higher symmetry of space group Pna2_1."]}, "run_times": {"this_property": ["Our DFT code, r²SCAN single point with Bader charges (16 atoms, 200 k-points): 30 s on 4 vCPUs (AMD EPYC)."]}}